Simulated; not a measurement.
{"formula": "In2Se3", "space_group": "I4_1md", "property": "second-order optical susceptibility", "method": {"name": "r²SCAN perturbation theory to third order, for the electrons at low frequency with the ions held, on the structure from r²SCAN+rVV10", "program": "The DFT code, with our own scripts for the figures over directions", "known_error": "In our tests on 17 crystals with gaps over 1.5 eV in r²SCAN, a main entry was typically 15% from the one measured with infrared light and at worst 3 times it, in NaNO₂, and small entries were far rougher."}, "notes": ["The response has local fields but no excitons, and keeps r²SCAN's own gap, which is about 1.8 eV on its k-mesh, though a mesh can miss the band edges.", "d is half of χ⁽²⁾, in Voigt's notation with x, y and z along a, b and c. Symmetry, and Kleinman's at low frequency, gives the entries that aren't listed, and all change sign in the inverted crystal.", "A powder's d is Kurtz and Perry's root mean square over orientations, which ignores phase matching. The largest d is a size, without its sign.", "Miller's ratio is the powder's d over the cube of the mean linear susceptibility.", "The remaining notes are on the crystal's structure and ground state.", "The gap in r²SCAN+rVV10 is typically 20 to 30% too narrow, by our tests."], "caution": "The crystal's structure or ground state is in some doubt; see the notes after the results.", "values": {"powder_d_pm_per_V": 5.29, "largest_d_with_pump_and_harmonic_polarised_alike_pm_per_V": 12.4, "light_polarised_for_that_d": "along c", "d_pm_per_V": {"d33": 12.4, "d31": -3.29}, "refractive_indices_for_light_polarised": {"across c": 2.316, "along c": 2.247}, "miller_ratio_pm_per_V": 0.068}, "structure": {"cell": {"a": 7.512, "c": 11.767}, "sites": [["In", "8b", 0, 0.2358, 0], ["Se", "4a", 0, 0, 0.616], ["Se", "8b", 0, 0.2417, 0.2204]], "relaxed_in": "r²SCAN+rVV10", "starting_structure": "a calculated one from the Alexandria database"}, "ground_state": {"method": "r²SCAN+rVV10", "program": "dft", "energy_above_hull_meV_per_atom": 46, "magnetic_order": "none"}, "notes_on_the_results": {"notes": ["The remaining notes are on the crystal's structure and ground state.", "The crystal lies 46 meV per atom above another structure of this formula, one built by analogy with a form of In₂S₃, in space group I4_1/amd.", "Another structure of this formula, a measured one (COD 2106380) in space group P6_1, lies 42 meV per atom below the crystal."]}, "run_times": {"this_property": ["r²SCAN DFPT Raman tensors and χ⁽²⁾ with their ground state (10 atoms, 3×3×3 k-mesh, 6×6×6 k-mesh for the density and further k-points of its own for the field's response): 3.4 min on 16 vCPUs (AMD EPYC)."]}}